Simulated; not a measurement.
{"formula": "ZnSnSb2", "space_group": "I-42d", "property": "refractive index and optical absorption", "method": {"name": "r²SCAN+rVV10 by independent particles, moved to HSE06's gap, without excitons, local fields, phonons or spin–orbit coupling", "program": "dft", "known_error": "In our test on PbTe, whose gap spin–orbit coupling nearly closes, this method falsely made it a solar cell of 28% efficiency."}, "notes": ["The remaining notes are on the crystal's structure and ground state.", "With spin–orbit coupling a gap in r²SCAN+rVV10 is usually too narrow, so it needn't be nearer the real one than the gap without."], "caution": "Some of these results are doubtful; see the notes after them.", "structure": {"cell": {"a": 6.28, "c": 12.601}, "sites": [["Zn", "4a", 0, 0, 0], ["Sn", "4b", 0, 0, 0.5], ["Sb", "8d", 0.2233, 0.25, 0.125]], "relaxed_in": "r²SCAN+rVV10", "starting_structure": "a calculated one from the Materials Project"}, "values": {"refractive_index_at_long_wavelengths": 3.93, "electronic_permittivity": 15.4, "refractive_index_at_589_nm": 3.97, "refractive_index_at_589_nm_by_polarisation": {"across c": 4.08, "along c": 3.75}, "birefringence_at_long_wavelengths": 0.049, "birefringence_at_589_nm": 0.33, "abbe_number": null, "onset_of_direct_absorption_at_1_per_μm_eV": 0.66, "onset_above_band_gap_eV": 0.09, "onset_of_direct_absorption_at_10_per_μm_eV": 1.62, "direct_absorption_at_589_nm_per_μm": 46, "efficiency_of_an_ideal_solar_cell_0.5_μm_thick_by_direct_absorption_percent": 16.7}, "ground_state": {"method": "r²SCAN+rVV10", "program": "dft", "energy_above_hull_meV_per_atom": 0, "magnetic_order": "none"}, "notes_on_the_results": {"notes": ["Spin–orbit coupling takes much of HSE06's gap, so this spectrum, which lacks it, may be far from the real one.", "Every transition is moved up by 0.33 eV, which makes the least direct gap 0.58 eV, as in HSE06. That is also its band gap.", "The transition across r²SCAN+rVV10's least direct gap, at Γ, is allowed: its Kane energy 2|p|²/m is 16 eV, as a mean over polarisations (16 across c and 15 along c). That is summed over the 3 transitions within about 0.03 eV of the lowest.", "The polarisations' onsets lie close together: their spread, from where one reaches 1 per μm to where all do, is 0.01 eV.", "Up to 8 eV, the mean ε₂, smoothed, has peaks of 18 at 2.0 eV and 20 at 4.0 eV.", "Light of 589 nm lies above the direct gap, so the index there is the real part of a complex one, which we haven't tested and which can change fast with the wavelength. The mean index doesn't rise from 656 nm to 486, where it is 4.93 and 3.71, so it has no Abbe number.", "Sunlight (AM1.5G) offers 63.5 mA/cm² above the band gap of 0.58 eV, of which a film 500 nm thick on a mirror, with no reflection at its front, absorbs 58.9. With only the radiative loss of a perfect absorber with that gap, a film's efficiency would be 16.7%. That is as uncertain as the absorption near the edge.", "The shift exceeds the gap that it corrects, so the strength of the absorption near the edge is uncertain.", "Spin–orbit coupling, which is left out, narrows the least direct gap by 0.26 eV, and may move the onsets by as much. A solar cell's efficiency could be far from this one.", "The onsets share the error of HSE06's gap. In our tests on 27 semiconductors to which it gave under 1 eV, HSE06 missed the measured gap by 0.2 eV on average.", "The remaining notes are on the crystal's structure and ground state.", "In r²SCAN+rVV10, a gap as narrow as this crystal's is often half the real one, or less."]}, "run_times": {"this_property": ["HSE06 single point with band energies, 2 runs (8 atoms, 75 k-points, bands at 3 k-points): 48 to 52 s each on 16 vCPUs (AMD EPYC).", "r²SCAN+rVV10 single point with independent-particle optics, 2 runs (8 atoms, 147 k-points): 33 s (1 k-point for the optics, 12 empty bands) and 3.4 min (44 empty bands) on 4 vCPUs (AMD EPYC).", "Together these used 43 vCPU-minutes."]}}